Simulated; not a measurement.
{"formula": "BiVSbO6", "space_group": "C2/c", "property": "refractive index and optical absorption", "method": {"name": "r²SCAN+U by independent particles, moved to HSE06's gap, without excitons, local fields, phonons or spin–orbit coupling", "program": "dft", "known_error": "We have no test on magnets, and in our tests on 54 other crystals with direct gaps over 1.2 eV, it missed the refractive index measured below the gap by 3% on average."}, "notes": ["Spin–orbit coupling, which is left out, narrows the band gap by an estimated 0.06 eV, and may move the onsets by as much.", "HSE06 can hold up moments and open a false gap in a compound that is really a metal, as many with one d electron or a mixed valence are.", "The onsets share the error of HSE06's gap. In our tests on seven magnetic oxides of Ti or V, HSE06's gap was 0.9 to 2.2 eV wider than the measured one.", "Coordinates of k are in the reciprocal axes of the conventional cell.", "The remaining notes are on the crystal's structure and ground state.", "r²SCAN+U can choose the wrong magnetic order, or give one to a crystal that really has none.", "A U can give moments to a compound with one d electron that really has none, as it does the metal SrVO₃, and VO₂, whose ions really pair.", "With a U, an order of the d orbitals can distort a crystal far more than it really does."], "caution": "Some of these results are doubtful; see the notes after them.", "structure": {"cell": {"a": 5.138, "b": 9.124, "c": 9.908, "beta": 91}, "sites": [["Bi", "4a", 0, 0, 0], ["V", "4e", 0, 0.3384, 0.25], ["Sb", "4e", 0, 0.664, 0.25], ["O", "8f", 0.1268, 0.496, 0.1409], ["O", "8f", 0.1817, 0.1845, 0.1403], ["O", "8f", 0.1931, 0.1852, 0.6437]], "relaxed_in": "r²SCAN+U (U = 1 eV on V)", "starting_structure": "a calculated one from the Alexandria database"}, "values": {"refractive_index_at_long_wavelengths": 2.24, "electronic_permittivity": 5.03, "refractive_index_at_589_nm": 2.36, "refractive_index_at_589_nm_by_polarisation": {"at 40° from c": 2.28, "along b": 2.38, "at 41° from a": 2.41}, "birefringence_at_long_wavelengths": 0.114, "birefringence_at_589_nm": 0.135, "abbe_number": null, "onset_of_direct_absorption_at_1_per_μm_eV": 2.56, "onset_above_band_gap_eV": 0.34, "onset_of_direct_absorption_at_10_per_μm_eV": 3.69, "direct_absorption_at_589_nm_per_μm": 0, "efficiency_of_an_ideal_solar_cell_0.5_μm_thick_by_direct_absorption_percent": 9.9}, "ground_state": {"method": "r²SCAN+U", "program": "dft", "energy_above_hull_meV_per_atom": 49, "magnetic_order": "ferromagnetic", "kind_of_order_is_decided_in_this_method": false}, "notes_on_the_results": {"notes": ["Every transition is moved up by 1.43 eV, which makes the least direct gap 2.26 eV, as in HSE06. The band gap in HSE06 is 2.22 eV, and without phonons nothing is absorbed between the two.", "The transition across r²SCAN+U's least direct gap, at the zone-boundary point k = (0, 1, 0), is forbidden or nearly so: its Kane energy 2|p|²/m is under 0.01 eV. No transition at that point up to 3.0 eV higher has a mean Kane energy of 1 eV.", "Direct absorption that is under 1 per μm, but can still matter in a thick piece, begins at the least direct gap of 2.26 eV.", "Some polarisation reaches 1 per μm at 2.52 eV, and at 2.61 eV all of them do, a spread of 0.10 eV. The first polarisation lies at 14° from c and the last at 24° from a, 82° apart.", "Up to 9 eV, the mean ε₂, smoothed, has peaks of 0.90 at 2.9 eV, 1.8 at 3.8 eV, 2.9 at 4.6 eV and 6.7 at 7.6 eV.", "The mean index rises by 0.1702 from 656 to 486 nm, for an Abbe number of 8.0, which doesn't count, since the crystal absorbs at or near those wavelengths.", "Sunlight (AM1.5G) offers 10.3 mA/cm² above the band gap of 2.22 eV, of which a film 500 nm thick on a mirror, with no reflection at its front, absorbs 5.7. With only the radiative loss of a perfect absorber with that gap, a film's efficiency would be 9.9%. That is as uncertain as the absorption near the edge.", "The shift exceeds the gap that it corrects, so the strength of the absorption near the edge is uncertain. Where that absorption is strong, the index is uncertain too, even at long wavelengths. In a magnet one shift for all transitions is crude, and those within an ion's own shell, which colour many such crystals, are missing. If p, d or f levels of Bi and Sb form a band edge, spin–orbit coupling mixes them, which can brighten a weak or forbidden transition, though not one that parity forbids, and can shrink the spread between polarisations.", "The remaining notes are on the crystal's structure and ground state.", "The crystal's relaxation began in space group P-31c with 18 atoms in the primitive cell, and didn't keep that symmetry.", "The magnetic order is undecided, since the lowest states are too close to rank with confidence."]}, "run_times": {"this_property": ["HSE06 single point with band energies (18 atoms, 32 k-points, bands at 1 k-point, spin-polarised): 67 s on 16 vCPUs (AMD EPYC).", "r²SCAN+U single point with independent-particle optics, 2 runs (18 atoms, 160 k-points, spin-polarised): 35 s (1 k-point for the optics, 34 empty bands) and 10 min (62 empty bands) on 16 vCPUs (AMD EPYC).", "Together these used 3.1 vCPU-hours."]}}